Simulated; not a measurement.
{"formula": "S", "space_group": "R-3", "property": "relaxed structure and ground state", "method": {"name": "r²SCAN0", "program": "dft", "in_general": "The crystal is relaxed with density functional theory in a plane-wave PAW code, using r²SCAN0, a hybrid of r²SCAN with a quarter of exact exchange, with spin. DFT starts from a learned potential's guess (PET-MAD or PET-OMat) where that lies near the starting structure, and from the starting structure too where the guess goes far. A few collinear magnetic orders are tried wherever a moment survives, and the relaxation keeps the starting symmetry unless such an order lowers it. All this is at 0 K, for perfectly ordered crystals, without zero-point energy, spin–orbit coupling, a Hubbard U or long-range dispersion forces. Here r²SCAN relaxes each crystal first and searches its magnetic orders. r²SCAN0 then relaxes it again on a coarser k-mesh, and its energy is corrected to the usual mesh by the change that r²SCAN shows between the two. In HSE06, where we tested it, that leaves an error of about 2 meV per atom in an insulator, and up to 20 in a metal. Where both functionals give a crystal no moments and a gap of over 0.15 eV, and r²SCAN shows that the coarser mesh displaces its structure, that is corrected in the same way."}, "structure": {"cell": {"a": 10.963, "c": 4.461}, "sites": [["S", "18f", 0.0427, 0.186, 0.0988]], "relaxed_in": "r²SCAN0", "starting_structure": "a measured one from the Crystallography Open Database", "before_relaxation": {"space_group": "R-3", "cell": {"a": 10.818, "c": 4.28}, "sites": [["S", "18f", 0.0428, 0.1882, 0.1055]]}}, "values": {"volume_Å3_per_atom": 25.8, "density_g_per_cm3": 2.06, "formation_energy_eV_per_atom": 0.044, "band_gap_eV": 4.17, "least_direct_gap_eV": 4.26, "magnetic_order": "none"}, "measured": ["Measured at an unlisted temperature: a = 10.818 Å and c = 4.280 Å (Donohue et al., Journal of the American Chemical Society, 1961; COD 9012311). The relaxed volume is 7.0% larger. In the measured cell, the relaxed fractional coordinates put every atom within 0.04 Å of its measured place."], "notes_on_the_results": {"notes": ["Relaxed S: space group R-3, 6 atoms in the primitive cell, 25.80 Å³ per atom, 2.06 g/cm³", "Neighbours: S has 2 S at 2.05 Å (103° apart).", "The strongest bonds, judged by their lengths, form separate S₆ groups, and the shortest contact between those is S–S at 3.60 Å.", "Formation energy: 0.044 eV per atom, from orthorhombic S₈ (space group Fddd).", "Magnetism: no moments.", "r²SCAN had relaxed the crystal to 25.44 Å³ per atom.", "Band gap (r²SCAN0): 4.17 eV, indirect, from the zone-boundary point k = (0, 1, 0.5) to a point near k = (0.57, −0.5, 0.18). The least direct gap is 4.26 eV, at the zone-boundary point k = (0, 1, 0.5). On this structure r²SCAN's gap is 2.44 eV, and its least direct gap is 2.53 eV. Here k is in the reciprocal axes of the conventional cell."]}, "run_times": {"this_calculation": ["r²SCAN single point, 3 runs (6 atoms): from 3 s (54 k-points) to 5 s (320 k-points) on 4 vCPUs (Intel Xeon), summing to 13 s.", "r²SCAN relaxation (6 atoms, 56 k-points, 10 steps): 7 s on 4 vCPUs (AMD EPYC).", "r²SCAN relaxation (6 atoms, 320 k-points, 2 steps): 4 s on 16 vCPUs (AMD EPYC).", "r²SCAN0 relaxation (6 atoms, 54 k-points, 8 steps): 29 s on 16 vCPUs (Intel Xeon).", "r²SCAN single point with band energies, 3 runs (6 atoms, 80 k-points): from 4 s (bands at 22 k-points) to 6 s (bands at 79 k-points) on 4 vCPUs (Intel Xeon), summing to 14 s.", "r²SCAN0 single point with band energies (6 atoms, 80 k-points, bands at 2 k-points): 13 s on 16 vCPUs (Intel Xeon).", "Together these used 15 vCPU-minutes."]}}